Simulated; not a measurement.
{"formula": "Sc4GaSnN2", "space_group": "P-6m2", "property": "relaxed structure and formation energy", "method": {"name": "r²SCAN", "program": "dft", "known_error": "On compounds other than oxides and halides in our tests, it missed measured formation enthalpies by 0.06 eV per atom and volumes by 1.6% on average. Its competing phases and elements may have used any of our builds. Put on one zero, their energies agreed within 0.13 meV per atom in nine of ten, but about one magnetic run in fifty ended in another state."}, "notes": ["A learned potential took the relaxation's first steps, and DFT finished it. No distortion of lower symmetry was looked for, except any that an order of spins or orbitals brings, so the crystal may be unstable against one.", "The values with spin–orbit coupling rest on a further run, with no atom moved. All the others leave it out.", "The hull is built from a list of measured and predicted phases of these elements, in the same method. Most of those were relaxed by a learned potential and then loosely by DFT, which in a few left the potential's cell as it was.", "In our tests the cohesive energies of 22 transition metals missed by 0.4 eV per atom on average, and a compound carries its elements' errors in proportion.", "The states at the Fermi level are averaged over about 0.1 eV.", "A label such as Sc1 counts that element's sites, in the structure's order.", "Our list of phases has no other structure of this formula, so none was compared."], "values": {"formation_energy_eV_per_atom": -1.372, "energy_above_hull_meV_per_atom": 72, "cohesive_energy_eV_per_atom": 5.35, "band_gap_eV": 0.0, "states_at_fermi_level_per_eV_per_atom": 0.43, "unenhanced_sommerfeld_coefficient_mJ_per_K2_per_mol_of_atoms": 1.02, "density_g_per_cm3": 5.04, "volume_Å3_per_atom": 16.34, "magnetic_order": "none", "formation_energy_with_spin_orbit_eV_per_atom": -1.372, "band_gap_with_spin_orbit_eV": 0.0, "states_at_fermi_level_with_spin_orbit_per_eV_per_atom": 0.43, "dimensions_of_bonding": 3, "is_polar": false, "nearest_neighbours_Å": {"Sc–N": 2.22, "Sc–Ga": 2.94, "Sc–Sn": 3.08}, "neighbours": {"Sc1": "3 N at 2.22 Å, 9 Sc (3 at 3.06 and 6 at 3.26 Å) and 3 Sn at 3.08 Å", "Sc2": "3 N at 2.25 Å, 3 Ga at 2.94 Å and 9 Sc (3 at 3.06 and 6 at 3.26 Å)", "Ga": "6 Sc at 2.94 Å and 6 Ga at 3.26 Å [anticuboctahedron]", "Sn": "6 Sc at 3.08 Å and 6 Sn at 3.26 Å [anticuboctahedron]", "N": "6 Sc (3 at 2.22 and 3 at 2.25 Å) [NSc₆ octahedron, angles 86 to 95°]"}, "lowest_mixture_of_other_formulas": [{"formula": "ScN", "space_group": "Fm-3m", "share_of_atoms": 0.5, "formation_energy_eV_per_atom": -2.18, "structure_is_from": "the Materials Project"}, {"formula": "Sc5GaSn3", "space_group": "P6_3/mcm", "share_of_atoms": 0.281, "formation_energy_eV_per_atom": -0.732, "structure_is_from": "OQMD"}, {"formula": "Sc3Ga5", "space_group": "Pnma", "share_of_atoms": 0.15, "formation_energy_eV_per_atom": -0.655, "structure_is_from": "the Materials Project"}, {"formula": "Sc6Sn5", "space_group": "Ibam", "share_of_atoms": 0.069, "formation_energy_eV_per_atom": -0.729, "structure_is_from": "the Materials Project"}], "energy_above_that_mixture_meV_per_atom": 72}, "structure": {"cell": {"a": 3.26, "c": 14.197}, "sites": [["Sc", "2g", 0, 0, 0.3285], ["Sc", "2h", "1/3", "2/3", 0.1587], ["Ga", "1a", 0, 0, 0], ["Sn", "1d", "1/3", "2/3", 0.5], ["N", "2i", "2/3", "1/3", 0.246]], "relaxed_in": "r²SCAN", "before_relaxation": {"source": "a calculated one from the Open Quantum Materials Database", "space_group": "P-6m2", "cell": {"a": 3.258, "c": 14.241}, "sites": [["Sc", "2g", 0, 0, 0.3289], ["Sc", "2h", "1/3", "2/3", 0.1592], ["Ga", "1a", 0, 0, 0], ["Sn", "1d", "1/3", "2/3", 0.5], ["N", "2i", "2/3", "1/3", 0.2462]]}}, "notes_on_the_results": {"notes": ["Through its 3 N, each Sc shares edges with 3 Sc, and corners with 9 Sc (Sc–N–Sc 93 to 179°). That count leaves out Ga and Sn.", "The formation energy is relative to hcp Sc (ferromagnetic in r²SCAN, unlike the real metal; the moments lower that metal by about 40 meV per Sc atom), α-Ga, grey Sn and N₂ molecules.", "No lower state came from starting with parallel spins."]}, "run_times": {"relaxation_and_ground_state": ["The learned potential PET-MAD, first guess at the structure, which DFT may not use (8 atoms): 15 s on 4 vCPUs (AMD EPYC).", "r²SCAN single point, 5 runs (8 atoms): from 9 s (363 k-points, light settings) to 20 s (900 k-points) on 4 vCPUs (AMD EPYC), summing to 76 s.", "r²SCAN relaxation (8 atoms, 432 k-points, 5 steps): 19 s on 4 vCPUs (AMD EPYC).", "r²SCAN single point with band energies (8 atoms, 432 k-points, bands at 150 k-points): 28 s on 4 vCPUs (AMD EPYC).", "r²SCAN single point with density of states (8 atoms, 162 k-points, 1,296-point k-mesh for the density of states): 16 s on 4 vCPUs (AMD EPYC).", "r²SCAN+SOC single point with density of states (8 atoms, 162 k-points, 1,296-point k-mesh for the density of states): 18 s on 16 vCPUs (AMD EPYC).", "Together these used 15 vCPU-minutes."]}}